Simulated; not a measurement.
{"formula": "BaTe2O6", "space_group": "Cmcm", "property": "point defect", "of": {"defect": "F on O's site", "site": ["O", "4c", 0, 0.7272, 0.25]}, "method": {"name": "r²SCAN supercell at one k-point, searched from several starting structures in PBEsol, corrected for its size, and set against HSE06's band edges", "program": "VASP 6.6.1, with our DFT code for the band edges and the permittivity, and pydefect 0.10.1 for the correction", "known_error": "Twenty donors' levels were 0.15 eV from measured ones on average, but the seven deeper than 0.1 eV were 0.4 off and the worst 1.4; formation energies were 0.5 eV off for Schottky and Frenkel pairs, nearly all in halides, and a like calculation of neutral oxygen vacancies was 0.8 eV off."}, "notes": ["The remaining notes are on the crystal's structure and ground state.", "The gap in r²SCAN is typically 20 to 30% too narrow, by our tests."], "caution": "Some of these results are doubtful; see the notes after them.", "values": {"host_band_gap_eV": 3.33, "stable_charges": [1], "further_charges_may_be_stable": true, "transition_levels": [], "formation_energy_with_fermi_level_at_valence_band_top_eV": {"+1": -1.54}, "formation_energy_with_fermi_level_in_mid_gap_eV": 0.13, "growth_for_these_energies": {"favours_the_defect": "most", "chemical_potentials_from_elements_at_0_K_eV": {"F": -2.99, "O": -1.1}, "in_equilibrium_with": ["O₂ gas at 1000 K and 1 bar", "solid BaF₂ from the Materials Project", "solid BaTe₄O₉ from the Materials Project"]}}, "structure": {"cell": {"a": 5.598, "b": 12.87, "c": 7.363}, "sites": [["Ba", "4c", 0, 0.2796, 0.25], ["Te", "4a", 0, 0, 0], ["Te", "4c", 0, 0.5852, 0.25], ["O", "4c", 0, 0.7272, 0.25], ["O", "4c", 0, 0.953, 0.25], ["O", "16h", 0.2362, 0.1051, 0.0449]], "relaxed_in": "r²SCAN", "starting_structure": "a calculated one from the Materials Project"}, "ground_state": {"method": "r²SCAN", "program": "our DFT code", "energy_above_hull_meV_per_atom": 0, "magnetic_order": "none"}, "notes_on_the_results": {"notes": ["Charges from +1 to −1 were calculated, in a supercell of 72 atoms whose images lie 10.2 Å apart. There, at one mean-value k-point, away from Γ, VASP relaxed ten defect structures with PBEsol, and then, with r²SCAN, the best at each charge that the defect held. A relaxation stops, often at its first step in the second functional, once it is predicted to gain under 4 meV more in the first or 8 meV in the second, and that gain is counted. One that runs out of steps may have up to 50 meV left. The size correction (after Kumagai and Oba) uses a static permittivity of 10 to 38 by axis. Of three sites it is on the one that is lowest at a charge of +1, by 0.69 and 1.15 eV in PBEsol. Its other charges were started only there, and on another site its levels may differ.", "Aligned by the mean electrostatic potential, HSE06's valence-band top lies 0.57 eV below r²SCAN's, and its conduction-band bottom 0.30 eV above r²SCAN's, whose gap is 2.46 eV with the supercell's settings. These values leave out spin–orbit coupling, which hardly changes the ground state's gap. Unless it is said below, a deep level stays put while those edges move, so its depth changes by that edge's shift.", "At a charge of +1, it has 1 Te at 1.93 Å, where O had 1 Te at 1.83 Å. At a charge of −1, it has 1 Te at 1.97 Å and 1 O at 2.36 Å, where O had 1 Te at 1.83 Å, and lies 0.5 Å off the site.", "These further numbers aren't settled. A state at a charge of 0 isn't counted, since a carrier might trap itself more deeply. If it is counted, then by r²SCAN's own states, at +1, 0 and −1, the metastable (+1/0) lies 0.09 eV below the conduction-band bottom. A carrier in a wide orbital is counted from its band edge there, and moves with it from r²SCAN to HSE06. The energy of an electron in a wide orbital depends on the cell. At its one k-point, the perfect crystal's lowest empty level lies 0.27 eV above the conduction-band bottom. At a charge of 0 the search for a trapped electron found one that is bound by 0.79 eV, but only 24% of it lies on its leading atom. The distortion that traps the electron costs 1.21 eV, so that its light would peak at 1.32 eV.", "At a charge of −1, but for the move of the conduction-band bottom to HSE06's, electrons are bound hardly more deeply than in the perfect crystal, if at all, and may lie on the host. So that charge isn't counted. Whether a charge more negative than +1 is stable isn't known, since that turns on an energy that this method can't give.", "These numbers aren't settled, and are only for information. With the Fermi level at the valence-band top, the formation energy came out at 3.40 eV at a charge of −1. Counted from the valence-band top, the runs put the level (+1/−1) at 2.47 eV.", "F₂ and O₂ are taken as no richer than at 1000 K and 1 bar, and all else is at 0 K. With the Fermi level less than 1.54 eV above the valence-band top its energy is below zero, so it would form until it had pushed the Fermi level back.", "Only the nearest neighbours are listed, so longer bonds may be left out. HSE06 often makes so wide a gap too narrow, by a few tenths of an eV or, in the widest, by over 2 eV, so levels may lie further from one edge or both than is given, and one just inside the true gap may be missed. The edges' error also passes into the formation energies of charged states, and of those with a shallow or localised carrier."]}, "run_times": {"this_property": ["Our DFT code, r²SCAN single point (18 atoms, 45 k-points): 13 s on 4 vCPUs (AMD EPYC).", "Our DFT code, HSE06 single point with band energies (18 atoms, 45 k-points, bands at 2 k-points): 80 s on 16 vCPUs (AMD EPYC).", "Our DFT code, r²SCAN single point with band energies (18 atoms, 96 k-points, bands at 4 k-points): 17 s on 4 vCPUs (AMD EPYC).", "Our DFT code, r²SCAN DFPT Γ-point phonons, permittivity and Born charges with their ground state (18 atoms, 72 k-points, further k-points of its own for the field's response): 59 s on 16 vCPUs (AMD EPYC).", "pydefect, finite-size charge corrections, 17 runs: 2 to 3 s each on 4 vCPUs, summing to 41 s.", "Its runs, timed or not, include those on the perfect crystal, and any on an element, but not those behind its hull of competing phases."]}}